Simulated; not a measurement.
{"material": "amorphous Al₀.₇Ta₀.₃O₁.₈ on Si₃Ge", "family": "amorphous insulators on silicon, germanium and other cubic channels", "design": {"channel": "Si3Ge", "host": "Al", "guest": "Ta", "share": 0.3, "nitrogen": 0}, "what": "one periodic stack of amorphous Al₀.₇Ta₀.₃O₁.₈ and Si₃Ge(001), with two interfaces", "formula": "Al32Ta14Ge24O99Si64", "method": "A stack is periodic, with two abrupt interfaces on Si₃Ge(001), and has no native oxide, interlayer, hydrogen or fixed charge. The insulator has just enough extra anions to take the electrons of the faces' cut bonds. The channel is an unstrained, ordered cell of eight atoms, and not a random alloy. The insulator was melted and quenched between the faces by the learned potential PET-MAD, with every mass set to 25 u, under restraints that keep the channel whole, its back bonds free of anions, the anions apart and the film unpolarised. Then r²SCAN relaxed it for up to about eight steps at one k-point, with the channel's inner planes held, and lined up the two sides by the potentials at their atoms. The insulator's edges are medians over 6 cells of the glass alone, which PET-MAD quenched and r²SCAN relaxed. They are from PBE0 with 1/ε∞ of exact exchange, in one snapshot of PET-MAD's zero-point and 300 K vibrations. The channel's edges are HSE06's at r²SCAN's lattice, with the valence edge raised as spin–orbit coupling raises r²SCAN's. The code is our DFT code, but for the channel's lattice and spin–orbit shift and the glass's ε∞, which are VASP's.", "check_against_measurements": {"summary": "This method failed its check, against internal photoemission from one group on 12 channels and photoemission from seven groups on silicon. Between channels, a change in the insulator's conduction edge over the channel's valence edge was 0.68 eV off (root mean square), where 0.5 was allowed and predicting no change gives 0.70. A change of insulator was 0.69 eV off for electrons, against 0.64, and 0.87 for holes, against 0.92. Without silica, both were about twice as far off as predicting no change. Against internal photoemission, the conduction edges of insulators other than silica lay 0.5 eV too low on silicon, on average, and 0.5 eV too high on germanium. Barriers for holes were 0.7 eV too high on average, and Al₂O₃'s and HfO₂'s on silicon 0.9 to 2.3 eV too high. Nine of the alloy channels weren't compared, SiGe among them. The channel's gap, which the barrier for electrons subtracts, is unchecked, as are the density, the permittivity and the bonds.", "properties": {}}, "caveats": ["The potential feels no long-range field, and it sets where the ions near the interface end up, and so the interface's dipole. Melting eight pairs again in r²SCAN moved their mean barriers by up to 0.7 eV, and the standard errors leave that out.", "A stack has a gap if r²SCAN gives it over 0.3 eV at its one k-point. The others are averaged in, and the mean is unsound if they are the majority.", "By our own rule, a cell is partly crystallised if its cations' strongest Bragg peak is over half a perfect crystal's. Glassy ones have 0.15 to 0.4 of it, and some lie between.", "The hybrid's gaps of these glasses can miss those of real films by about 2 eV either way. Silica's is 9.9 eV against a measured 8.9 (Afanas'ev and Stesmans, 2000)."], "against_photoemission": "This very pair wasn't compared. In the check's Al₂O₃ on Si, the insulator's conduction edge over the channel's valence edge is 1.37 eV below the median of 4 series of measurements (whose values span 0.6 eV), and the barrier for holes is 1.87 eV above the median of 6 series of measurements (whose values span 1.0 eV). This design may miss by another amount.", "this_stack": {"electron_barrier_ev": null, "hole_barrier_ev": null, "r2scan_gap_at_one_k_point_ev": 0.916}, "mean_of_all_stacks": {"electron_barrier_ev": null, "hole_barrier_ev": null, "percent_with_a_gap": 90.0}, "partly_crystallised": false, "strongest_bragg_peak_of_the_cations": 0.219, "mean_atom_of_the_channel_faces": {"bonds_to_insulator_anions": 2.062, "bonds_to_insulator_cations": 0.0, "bonds_along_the_face": 0.0, "share_with_under_four_bonds": 0.0}, "largest_force_left_ev_angstrom": 0.088, "quench_ps": 13.8, "structure_from_learned_potential": {"lattice_angstrom": [[10.99, 0.0, 0.0], [0.0, 10.99, 0.0], [0.0, 0.0, 30.907]], "sites_fractional": [["Si", 0.9891, 0.9709, 0.4482], ["Si", 0.2956, 0.2671, 0.4524], ["Si", 0.9797, 0.4853, 0.4504], ["Si", 0.2885, 0.7733, 0.4418], ["Si", 0.4908, 0.9785, 0.4433], ["Si", 0.7842, 0.2714, 0.4467], ["Si", 0.4892, 0.4773, 0.4392], ["Si", 0.7729, 0.7748, 0.4453], ["Ge", 0.1311, 0.3703, 0.4094], ["Si", 0.3845, 0.1279, 0.4023], ["Ge", 0.1303, 0.8706, 0.4015], ["Si", 0.3842, 0.6255, 0.3983], ["Ge", 0.6326, 0.3633, 0.4], ["Si", 0.8902, 0.1251, 0.4045], ["Ge", 0.6308, 0.8728, 0.3993], ["Si", 0.8788, 0.6252, 0.4031], ["Si", 0.0074, 0.2516, 0.3585], ["Ge", 0.2518, 0.0052, 0.3568], ["Si", 0.0013, 0.7478, 0.3566], ["Ge", 0.2473, 0.4994, 0.3578], ["Si", 0.5024, 0.2467, 0.3551], ["Ge", 0.7563, 0.0078, 0.3569], ["Si", 0.5044, 0.7502, 0.3544], ["Ge", 0.7522, 0.5032, 0.3565], ["Si", 0.1236, 0.1264, 0.3111], ["Si", 0.3764, 0.3736, 0.3111], ["Si", 0.1236, 0.6264, 0.3111], ["Si", 0.3764, 0.8736, 0.3111], ["Si", 0.6236, 0.1264, 0.3111], ["Si", 0.8764, 0.3736, 0.3111], ["Si", 0.6236, 0.6264, 0.3111], ["Si", 0.8764, 0.8736, 0.3111], ["Si", 0.9986, 0.0014, 0.2677], ["Si", 0.2514, 0.2486, 0.2677], ["Si", 0.9986, 0.5014, 0.2677], ["Si", 0.2514, 0.7486, 0.2677], ["Si", 0.4986, 0.0014, 0.2677], ["Si", 0.7514, 0.2486, 0.2677], ["Si", 0.4986, 0.5014, 0.2677], ["Si", 0.7514, 0.7486, 0.2677], ["Ge", 0.1236, 0.3736, 0.2232], ["Si", 0.3764, 0.1264, 0.2232], ["Ge", 0.1236, 0.8736, 0.2232], ["Si", 0.3764, 0.6264, 0.2232], ["Ge", 0.6236, 0.3736, 0.2232], ["Si", 0.8764, 0.1264, 0.2232], ["Ge", 0.6236, 0.8736, 0.2232], ["Si", 0.8764, 0.6264, 0.2232], ["Si", 0.9986, 0.2486, 0.1778], ["Ge", 0.2514, 0.0014, 0.1778], ["Si", 0.9986, 0.7486, 0.1778], ["Ge", 0.2514, 0.5014, 0.1778], ["Si", 0.4986, 0.2486, 0.1778], ["Ge", 0.7514, 0.0014, 0.1778], ["Si", 0.4986, 0.7486, 0.1778], ["Ge", 0.7514, 0.5014, 0.1778], ["Si", 0.1236, 0.1264, 0.1333], ["Si", 0.3764, 0.3736, 0.1333], ["Si", 0.1236, 0.6264, 0.1333], ["Si", 0.3764, 0.8736, 0.1333], ["Si", 0.6236, 0.1264, 0.1333], ["Si", 0.8764, 0.3736, 0.1333], ["Si", 0.6236, 0.6264, 0.1333], ["Si", 0.8764, 0.8736, 0.1333], ["Si", 0.9971, 0.0071, 0.0917], ["Si", 0.2511, 0.2471, 0.0881], ["Si", 0.0049, 0.4968, 0.0885], ["Si", 0.2533, 0.7416, 0.0895], ["Si", 0.5042, 0.9989, 0.0895], ["Si", 0.7455, 0.2523, 0.0901], ["Si", 0.4991, 0.497, 0.087], ["Si", 0.7556, 0.7454, 0.0915], ["Ge", 0.1104, 0.3556, 0.0411], ["Si", 0.3892, 0.1312, 0.0449], ["Ge", 0.119, 0.8727, 0.0516], ["Si", 0.3719, 0.6175, 0.0409], ["Ge", 0.6295, 0.373, 0.0404], ["Si", 0.8703, 0.1296, 0.0484], ["Ge", 0.6262, 0.8619, 0.0476], ["Si", 0.8895, 0.6348, 0.0473], ["Si", 0.9563, 0.2557, 0.9955], ["Ge", 0.2794, 0.9708, 0.0119], ["Si", 0.9809, 0.7822, 0.0024], ["Ge", 0.2546, 0.4621, 0.9945], ["Si", 0.4866, 0.2648, 0.9945], ["Ge", 0.7633, 0.9838, 0.0054], ["Si", 0.5104, 0.7376, 0.0012], ["Ge", 0.7576, 0.5266, 0.0006], ["O", 0.725, 0.9455, 0.7222], ["O", 0.9135, 0.0614, 0.865], ["O", 0.7095, 0.5573, 0.6992], ["O", 0.4028, 0.863, 0.9986], ["O", 0.2763, 0.1966, 0.4978], ["O", 0.1689, 0.6245, 0.7708], ["O", 0.8469, 0.2614, 0.8972], ["O", 0.6445, 0.4385, 0.929], ["O", 0.7436, 0.1111, 0.7962], ["O", 0.9821, 0.9397, 0.5877], ["O", 0.6465, 0.6129, 0.7858], ["Al", 0.4022, 0.8346, 0.7305], ["Ta", 0.494, 0.7824, 0.6154], ["O", 0.221, 0.5087, 0.6299], ["O", 0.7695, 0.5405, 0.5418], ["Ta", 0.0277, 0.1667, 0.6832], ["O", 0.8968, 0.2532, 0.7189], ["Al", 0.2415, 0.6703, 0.6516], ["O", 0.051, 0.8174, 0.7412], ["Ta", 0.6269, 0.6187, 0.5265], ["O", 0.703, 0.054, 0.9605], ["O", 0.4435, 0.5289, 0.9149], ["O", 0.4275, 0.7133, 0.8507], ["O", 0.0058, 0.1597, 0.9606], ["O", 0.9496, 0.497, 0.694], ["Al", 0.8085, 0.6434, 0.8929], ["O", 0.8769, 0.3799, 0.4624], ["Al", 0.8575, 0.53, 0.5899], ["Ta", 0.8722, 0.885, 0.7413], ["O", 0.8612, 0.7282, 0.7119], ["O", 0.6411, 0.1776, 0.7229], ["O", 0.1512, 0.0536, 0.6606], ["Al", 0.3983, 0.8746, 0.9382], ["Al", 0.5938, 0.0836, 0.9217], ["O", 0.8678, 0.2893, 0.812], ["O", 0.3344, 0.3016, 0.58], ["O", 0.8642, 0.787, 0.8849], ["O", 0.7504, 0.9929, 0.5534], ["O", 0.5065, 0.7467, 0.9462], ["O", 0.9251, 0.3912, 0.6062], ["Ta", 0.012, 0.6352, 0.7335], ["Al", 0.7579, 0.6882, 0.6636], ["O", 0.0686, 0.7432, 0.9633], ["O", 0.9925, 0.607, 0.6081], ["O", 0.4363, 0.7121, 0.7666], ["O", 0.0674, 0.7419, 0.8417], ["O", 0.5171, 0.4079, 0.6169], ["O", 0.3862, 0.8795, 0.4572], ["O", 0.1157, 0.3206, 0.6814], ["O", 0.8761, 0.8766, 0.4577], ["Al", 0.5221, 0.2726, 0.7008], ["O", 0.1902, 0.452, 0.939], ["Al", 0.6311, 0.4706, 0.6536], ["Al", 0.8189, 0.2727, 0.6168], ["O", 0.3864, 0.9134, 0.6217], ["O", 0.6511, 0.6646, 0.8792], ["O", 0.9173, 0.1581, 0.6366], ["Al", 0.5043, 0.3706, 0.9089], ["O", 0.3832, 0.6529, 0.6172], ["O", 0.2361, 0.5354, 0.5456], ["Al", 0.0122, 0.7717, 0.6032], ["O", 0.3812, 0.3632, 0.9816], ["Ta", 0.5718, 0.7238, 0.8227], ["Al", 0.1551, 0.8463, 0.9335], ["Ta", 0.4446, 0.2981, 0.8185], ["O", 0.5763, 0.5441, 0.4745], ["O", 0.1617, 0.8039, 0.6289], ["Ta", 0.6169, 0.0376, 0.6856], ["Al", 0.3484, 0.6395, 0.8909], ["Al", 0.584, 0.6, 0.9303], ["O", 0.2852, 0.7656, 0.9173], ["O", 0.9665, 0.0216, 0.7212], ["O", 0.1046, 0.2452, 0.8863], ["O", 0.9414, 0.5516, 0.7806], ["O", 0.5254, 0.2281, 0.9438], ["Al", 0.805, 0.4055, 0.92], ["Al", 0.2267, 0.9563, 0.6233], ["Ta", 0.9741, 0.8838, 0.8548], ["Al", 0.8251, 0.942, 0.6029], ["O", 0.844, 0.4998, 0.8699], ["O", 0.5016, 0.4091, 0.7792], ["Al", 0.1388, 0.6415, 0.5189], ["O", 0.1151, 0.6232, 0.6845], ["O", 0.5586, 0.0268, 0.488], ["Al", 0.317, 0.1598, 0.5502], ["Al", 0.9135, 0.4384, 0.8231], ["O", 0.6104, 0.7627, 0.6579], ["Al", 0.6179, 0.4936, 0.7477], ["O", 0.3923, 0.3805, 0.4612], ["O", 0.4901, 0.9411, 0.7032], ["O", 0.7385, 0.3452, 0.6591], ["O", 0.8761, 0.8756, 0.9866], ["Al", 0.059, 0.4871, 0.6472], ["O", 0.5973, 0.8883, 0.8118], ["Al", 0.1275, 0.604, 0.8263], ["Ta", 0.6486, 0.1091, 0.5317], ["O", 0.2375, 0.7138, 0.4847], ["Ta", 0.3485, 0.4772, 0.584], ["O", 0.6187, 0.6194, 0.9891], ["O", 0.0817, 0.773, 0.5478], ["O", 0.7377, 0.3865, 0.7529], ["O", 0.5247, 0.1751, 0.6531], ["Al", 0.8016, 0.1726, 0.8493], ["O", 0.0673, 0.4548, 0.8411], ["O", 0.0899, 0.9779, 0.8093], ["O", 0.8633, 0.8697, 0.7992], ["O", 0.0707, 0.9366, 0.9003], ["O", 0.5675, 0.3304, 0.8583], ["O", 0.4772, 0.9855, 0.9132], ["O", 0.7297, 0.2095, 0.4918], ["O", 0.2482, 0.9647, 0.9555], ["Ta", 0.1336, 0.9812, 0.7542], ["Al", 0.8219, 0.4055, 0.7045], ["Ta", 0.1912, 0.3869, 0.8832], ["O", 0.027, 0.5543, 0.4932], ["O", 0.8154, 0.5717, 0.9453], ["O", 0.7065, 0.7389, 0.4905], ["O", 0.6898, 0.2292, 0.5824], ["O", 0.4854, 0.1429, 0.5597], ["O", 0.1395, 0.1566, 0.7411], ["O", 0.486, 0.5388, 0.551], ["O", 0.574, 0.763, 0.5632], ["O", 0.3255, 0.7228, 0.6979], ["Al", 0.9793, 0.1598, 0.9049], ["O", 0.2191, 0.0277, 0.5687], ["Al", 0.5288, 0.2525, 0.6026], ["O", 0.8731, 0.3648, 0.9745], ["Ta", 0.2432, 0.3118, 0.7358], ["O", 0.6619, 0.1013, 0.8705], ["Al", 0.0868, 0.9411, 0.5436], ["O", 0.708, 0.0015, 0.6367], ["O", 0.3527, 0.3249, 0.8778], ["Al", 0.6102, 0.0467, 0.8195], ["O", 0.2908, 0.9289, 0.7523], ["O", 0.5361, 0.4287, 0.6995], ["O", 0.2673, 0.316, 0.7963], ["O", 0.8521, 0.794, 0.6271], ["Al", 0.3146, 0.62, 0.7441], ["O", 0.0495, 0.0036, 0.4945], ["O", 0.7304, 0.5736, 0.6219], ["O", 0.2484, 0.5558, 0.8596], ["O", 0.3774, 0.2304, 0.7191], ["O", 0.4856, 0.1396, 0.8043], ["Al", 0.786, 0.2345, 0.763], ["O", 0.2921, 0.4713, 0.7256]]}, "structure_after_r2scan": {"lattice_angstrom": [[10.99, 0.0, 0.0], [0.0, 10.99, 0.0], [0.0, 0.0, 30.907]], "sites_fractional": [["Si", 0.9807, 0.9773, 0.4459], ["Si", 0.2886, 0.27, 0.4493], ["Si", 0.9723, 0.4908, 0.4493], ["Si", 0.2822, 0.7763, 0.4402], ["Si", 0.4815, 0.9834, 0.4425], ["Si", 0.7786, 0.2759, 0.4456], ["Si", 0.4802, 0.4794, 0.4356], ["Si", 0.7696, 0.7775, 0.4439], ["Ge", 0.1248, 0.3741, 0.4093], ["Si", 0.3794, 0.1309, 0.4009], ["Ge", 0.1247, 0.8746, 0.4009], ["Si", 0.3786, 0.6299, 0.3967], ["Ge", 0.6281, 0.366, 0.399], ["Si", 0.8834, 0.1294, 0.4035], ["Ge", 0.6258, 0.8772, 0.3998], ["Si", 0.8745, 0.6284, 0.4022], ["Si", 0.0053, 0.2523, 0.3578], ["Ge", 0.2507, 0.0046, 0.3558], ["Si", 0.0001, 0.7481, 0.3559], ["Ge", 0.2456, 0.4989, 0.3569], ["Si", 0.5013, 0.2462, 0.3541], ["Ge", 0.7544, 0.0077, 0.3561], ["Si", 0.5038, 0.7512, 0.3539], ["Ge", 0.7516, 0.5035, 0.3555], ["Si", 0.1236, 0.1264, 0.3111], ["Si", 0.3764, 0.3736, 0.3111], ["Si", 0.1236, 0.6264, 0.3111], ["Si", 0.3764, 0.8736, 0.3111], ["Si", 0.6236, 0.1264, 0.3111], ["Si", 0.8764, 0.3736, 0.3111], ["Si", 0.6236, 0.6264, 0.3111], ["Si", 0.8764, 0.8736, 0.3111], ["Si", 0.9986, 0.0014, 0.2677], ["Si", 0.2514, 0.2486, 0.2677], ["Si", 0.9986, 0.5014, 0.2677], ["Si", 0.2514, 0.7486, 0.2677], ["Si", 0.4986, 0.0014, 0.2677], ["Si", 0.7514, 0.2486, 0.2677], ["Si", 0.4986, 0.5014, 0.2677], ["Si", 0.7514, 0.7486, 0.2677], ["Ge", 0.1236, 0.3736, 0.2232], ["Si", 0.3764, 0.1264, 0.2232], ["Ge", 0.1236, 0.8736, 0.2232], ["Si", 0.3764, 0.6264, 0.2232], ["Ge", 0.6236, 0.3736, 0.2232], ["Si", 0.8764, 0.1264, 0.2232], ["Ge", 0.6236, 0.8736, 0.2232], ["Si", 0.8764, 0.6264, 0.2232], ["Si", 0.9986, 0.2486, 0.1778], ["Ge", 0.2514, 0.0014, 0.1778], ["Si", 0.9986, 0.7486, 0.1778], ["Ge", 0.2514, 0.5014, 0.1778], ["Si", 0.4986, 0.2486, 0.1778], ["Ge", 0.7514, 0.0014, 0.1778], ["Si", 0.4986, 0.7486, 0.1778], ["Ge", 0.7514, 0.5014, 0.1778], ["Si", 0.1236, 0.1264, 0.1333], ["Si", 0.3764, 0.3736, 0.1333], ["Si", 0.1236, 0.6264, 0.1333], ["Si", 0.3764, 0.8736, 0.1333], ["Si", 0.6236, 0.1264, 0.1333], ["Si", 0.8764, 0.3736, 0.1333], ["Si", 0.6236, 0.6264, 0.1333], ["Si", 0.8764, 0.8736, 0.1333], ["Si", 0.9962, 0.0079, 0.0918], ["Si", 0.2483, 0.2494, 0.0878], ["Si", 0.0039, 0.4969, 0.0882], ["Si", 0.2507, 0.7432, 0.0896], ["Si", 0.5024, 0.9998, 0.0894], ["Si", 0.7442, 0.2528, 0.09], ["Si", 0.497, 0.4974, 0.0868], ["Si", 0.753, 0.7474, 0.0919], ["Ge", 0.1072, 0.3564, 0.0393], ["Si", 0.3844, 0.132, 0.0444], ["Ge", 0.116, 0.873, 0.0512], ["Si", 0.3683, 0.6191, 0.0412], ["Ge", 0.6259, 0.3724, 0.0397], ["Si", 0.8674, 0.1288, 0.0484], ["Ge", 0.6222, 0.8613, 0.0474], ["Si", 0.885, 0.6342, 0.048], ["Si", 0.9496, 0.2555, 0.9954], ["Ge", 0.2736, 0.9729, 0.0115], ["Si", 0.9757, 0.7803, 0.0035], ["Ge", 0.2537, 0.4642, 0.9938], ["Si", 0.481, 0.2657, 0.9942], ["Ge", 0.7611, 0.9826, 0.0062], ["Si", 0.5022, 0.7392, 0.001], ["Ge", 0.7486, 0.5313, 0.0019], ["O", 0.7123, 0.9512, 0.7219], ["O", 0.9049, 0.0648, 0.8642], ["O", 0.6654, 0.5937, 0.6956], ["O", 0.399, 0.8669, 0.9977], ["O", 0.2714, 0.1999, 0.4951], ["O", 0.1532, 0.6206, 0.7678], ["O", 0.8335, 0.2636, 0.8967], ["O", 0.6311, 0.4366, 0.9278], ["O", 0.7243, 0.1127, 0.7977], ["O", 0.9667, 0.9547, 0.5847], ["O", 0.6187, 0.5902, 0.7886], ["Al", 0.3917, 0.8327, 0.7287], ["Ta", 0.4763, 0.7928, 0.609], ["O", 0.2003, 0.5185, 0.6291], ["O", 0.7491, 0.5389, 0.5395], ["Ta", 0.0238, 0.1608, 0.684], ["O", 0.8857, 0.24, 0.7209], ["Al", 0.2253, 0.6791, 0.6494], ["O", 0.0348, 0.8127, 0.7438], ["Ta", 0.6106, 0.6228, 0.5229], ["O", 0.6978, 0.0503, 0.9611], ["O", 0.4324, 0.5294, 0.9119], ["O", 0.4129, 0.7169, 0.85], ["O", 0.9961, 0.1596, 0.9597], ["O", 0.9389, 0.4954, 0.6904], ["Al", 0.7971, 0.6443, 0.8935], ["O", 0.8706, 0.3842, 0.4617], ["Al", 0.8414, 0.5436, 0.5854], ["Ta", 0.8564, 0.8863, 0.7403], ["O", 0.8471, 0.7307, 0.7099], ["O", 0.6337, 0.1781, 0.7248], ["O", 0.1438, 0.0573, 0.6583], ["Al", 0.3877, 0.873, 0.9378], ["Al", 0.5862, 0.0788, 0.9234], ["O", 0.8427, 0.2949, 0.8115], ["O", 0.3005, 0.3176, 0.5761], ["O", 0.8474, 0.7896, 0.8843], ["O", 0.7281, 0.9996, 0.5539], ["O", 0.4956, 0.7443, 0.9459], ["O", 0.9192, 0.4104, 0.6038], ["Ta", 0.9967, 0.6368, 0.7317], ["Al", 0.7386, 0.7049, 0.6602], ["O", 0.0595, 0.7372, 0.9635], ["O", 0.9751, 0.6261, 0.6013], ["O", 0.4241, 0.7089, 0.7647], ["O", 0.0475, 0.738, 0.8396], ["O", 0.507, 0.4152, 0.6152], ["O", 0.3796, 0.882, 0.4564], ["O", 0.1107, 0.3104, 0.6877], ["O", 0.8727, 0.8786, 0.4575], ["Al", 0.5077, 0.2799, 0.7142], ["O", 0.1863, 0.4573, 0.9373], ["Al", 0.6189, 0.4803, 0.6529], ["Al", 0.8175, 0.2866, 0.6144], ["O", 0.3758, 0.9274, 0.6165], ["O", 0.6387, 0.662, 0.879], ["O", 0.9206, 0.1799, 0.636], ["Al", 0.49, 0.3685, 0.9088], ["O", 0.3689, 0.6616, 0.6164], ["O", 0.218, 0.552, 0.546], ["Al", 0.999, 0.7891, 0.5994], ["O", 0.3816, 0.3679, 0.9778], ["Ta", 0.5583, 0.7153, 0.8235], ["Al", 0.1448, 0.8426, 0.9348], ["Ta", 0.4316, 0.2721, 0.8196], ["O", 0.5649, 0.5455, 0.472], ["O", 0.1505, 0.8144, 0.6253], ["Ta", 0.603, 0.0457, 0.6844], ["Al", 0.3341, 0.6389, 0.8897], ["Al", 0.5712, 0.5973, 0.9304], ["O", 0.274, 0.7637, 0.9169], ["O", 0.9626, 0.0123, 0.7189], ["O", 0.0901, 0.2512, 0.8859], ["O", 0.9244, 0.5499, 0.778], ["O", 0.5194, 0.2238, 0.9439], ["Al", 0.7931, 0.4065, 0.9208], ["Al", 0.2171, 0.9653, 0.6195], ["Ta", 0.9616, 0.8839, 0.8551], ["Al", 0.8108, 0.954, 0.6016], ["O", 0.8334, 0.5022, 0.8699], ["O", 0.5038, 0.3423, 0.7711], ["Al", 0.1245, 0.655, 0.5168], ["O", 0.0895, 0.6408, 0.6796], ["O", 0.5425, 0.0368, 0.4883], ["Al", 0.3046, 0.1746, 0.5487], ["Al", 0.8985, 0.4406, 0.8225], ["O", 0.6003, 0.7908, 0.6487], ["Al", 0.6156, 0.5033, 0.7411], ["O", 0.3841, 0.3843, 0.4585], ["O", 0.4779, 0.9425, 0.7022], ["O", 0.7358, 0.3586, 0.6568], ["O", 0.8735, 0.8753, 0.9865], ["Al", 0.0348, 0.5123, 0.64], ["O", 0.5959, 0.8767, 0.8122], ["Al", 0.1126, 0.6025, 0.8239], ["Ta", 0.6341, 0.1205, 0.5307], ["O", 0.2302, 0.7156, 0.4827], ["Ta", 0.3305, 0.486, 0.5822], ["O", 0.6083, 0.618, 0.9885], ["O", 0.0695, 0.7902, 0.5442], ["O", 0.7336, 0.3947, 0.7464], ["O", 0.5189, 0.1845, 0.6559], ["Al", 0.7872, 0.1739, 0.8496], ["O", 0.0544, 0.4536, 0.838], ["O", 0.0861, 0.9731, 0.8126], ["O", 0.8518, 0.8787, 0.7985], ["O", 0.0586, 0.9291, 0.9008], ["O", 0.5518, 0.3262, 0.857], ["O", 0.4703, 0.9811, 0.9125], ["O", 0.7213, 0.2157, 0.4911], ["O", 0.2395, 0.9617, 0.955], ["Ta", 0.1225, 0.9734, 0.7569], ["Al", 0.8307, 0.3836, 0.7022], ["Ta", 0.1819, 0.3888, 0.8818], ["O", 0.0143, 0.5634, 0.4922], ["O", 0.8028, 0.5715, 0.9453], ["O", 0.7013, 0.7392, 0.4888], ["O", 0.688, 0.2394, 0.5821], ["O", 0.4752, 0.165, 0.5612], ["O", 0.1298, 0.1469, 0.7439], ["O", 0.4674, 0.5457, 0.5485], ["O", 0.5513, 0.7704, 0.5564], ["O", 0.3088, 0.7216, 0.6967], ["Al", 0.9658, 0.1649, 0.9047], ["O", 0.2054, 0.0409, 0.5664], ["Al", 0.5349, 0.2604, 0.6059], ["O", 0.8654, 0.3636, 0.9739], ["Ta", 0.2324, 0.3052, 0.7371], ["O", 0.6552, 0.0954, 0.8725], ["Al", 0.0736, 0.9573, 0.5407], ["O", 0.7112, 0.0244, 0.6388], ["O", 0.3407, 0.3203, 0.879], ["Al", 0.6018, 0.0338, 0.8232], ["O", 0.2783, 0.9209, 0.7522], ["O", 0.5275, 0.4295, 0.6985], ["O", 0.2594, 0.3053, 0.7987], ["O", 0.8404, 0.8076, 0.6255], ["Al", 0.3016, 0.6183, 0.7425], ["O", 0.0387, 0.0194, 0.4917], ["O", 0.7212, 0.584, 0.6206], ["O", 0.2363, 0.5567, 0.8566], ["O", 0.3588, 0.2191, 0.7165], ["O", 0.4631, 0.1094, 0.8119], ["Al", 0.7634, 0.2361, 0.7632], ["O", 0.2877, 0.4647, 0.7288]]}, "definitions": "The barrier for holes is the channel's valence edge less the insulator's, and that for electrons is the insulator's conduction edge less the channel's. By our own rule, the glass's valence edge passes over one filled level for every 20 anions, which in oxides usually puts it 0.2 to 0.7 eV under the highest, and with nitrogen can put it further. Its conduction edge passes over up to as many empty levels that are spread over fewer than ten atoms.", "notes_on_the_results": {"why_null": "On silicon, melts by this potential put the conduction edges of Al₂O₃, AlN and ZrO₂ 0.9 to 1.7 eV below those from internal photoemission. Si₃Ge wasn't compared, but its faces are mostly silicon, so its barriers are left null too where the cations are mostly Al or mostly Zr."}, "run_times": ["r²SCAN and HSE06 on the channel's crystal in our DFT code (8 atoms): 120 s on 16 vCPUs (Intel Xeon).", "melt, quench and vibrations of the glass with PET-MAD, 6 runs (112 atoms): 2,034 to 2,178 s each on 4 vCPUs (AMD EPYC).", "r²SCAN relaxation of the glass in our DFT code, 6 runs (112 atoms): 104 to 454 s each on 16 vCPUs (AMD EPYC, Intel Xeon).", "levels of the glass in our DFT code, once with HSE06 and twice with dielectric-dependent PBE0, 6 runs (112 atoms): 170 to 621 s each on 16 vCPUs (AMD EPYC, Intel Xeon).", "melt and quench of the insulator on the channel with PET-MAD, 10 runs (233 atoms): 605 to 1,490 s each on 16 vCPUs (AMD EPYC, Intel Xeon).", "r²SCAN relaxation of the stack in our DFT code, 10 runs (233 atoms): 104 to 267 s each on 16 vCPUs (AMD EPYC, Intel Xeon)."]}